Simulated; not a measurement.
{"formula": "CsCeFeSe3", "space_group": "Cmcm", "property": "plasma frequency and Fermi velocity", "method": {"name": "r²SCAN+rVV10", "program": "The DFT code and BoltzTraP2 26.3.1", "known_error": "In our tests on 28 metals, its plasma frequencies missed the measured ones by 13% in the median and were mostly too high, most of all in the magnets Fe and FeSn, at 1.7 and 2.6 times the measured."}, "notes": ["BoltzTraP2 interpolated the bands from 5012 irreducible k-points. The sums over the Fermi surface are at 300 K, without spin–orbit coupling. The plasma frequency is Drude's, unscreened. All electrons are taken to have one mean free path λ, which isn't calculated. Correlations that make electrons heavier are left out.", "These are the figures of the magnetic order that is given, and can change much with that order.", "Where Ce's 4f states lie at the Fermi level, their correlation can make the real velocity and plasma frequency far lower.", "The remaining notes are on the crystal's structure and ground state.", "r²SCAN leaves the 4f electron of trivalent Ce at the Fermi level, which can make an insulator a metal. A partly filled 4f shell has several states in r²SCAN, and a calculation can end in one that is up to 0.1 eV per atom above the lowest.", "r²SCAN+rVV10 can give a metal moments that are too large, or that the real one lacks, and can choose the wrong order.", "r²SCAN puts the magnetic metals Cr, Fe and Co too low in energy beside many of their compounds, so this crystal's energy above the hull may be too high."], "caution": "Some of these results are doubtful; see the notes after them.", "structure": {"cell": {"a": 4.241, "b": 15.867, "c": 11.066}, "sites": [["Cs", "4c", 0, 0.2592, 0.25], ["Ce", "4a", 0, 0, 0], ["Fe", "4c", 0, 0.5313, 0.25], ["Se", "4c", 0, 0.9429, 0.25], ["Se", "8f", 0, 0.3808, 0.5686]], "relaxed_in": "r²SCAN+rVV10", "starting_structure": "a calculated one from the Alexandria database"}, "values": {"plasma_frequency_eV": 0.37, "rms_fermi_velocity_1e5_m_per_s": 1.09, "resistivity_times_mean_free_path_1e-16_ohm_m2": 499, "lowest_plasma_frequency_eV": 0.02, "highest_plasma_frequency_eV": 0.54, "resistivity_times_mean_free_path_along_best_axis_1e-16_ohm_m2": 302, "resistivity_times_mean_free_path_along_worst_axis_1e-16_ohm_m2": null, "spin_polarisation_of_current_percent": -100}, "ground_state": {"method": "r²SCAN+rVV10", "program": "dft", "energy_above_hull_meV_per_atom": 43, "magnetic_order": "ferrimagnetic", "kind_of_order_is_decided_in_this_method": false}, "notes_on_the_results": {"notes": ["The plasma frequency is 0.54 eV along c, 0.36 along a and 0.02 along b, with a root mean square of 0.37.", "The resistivity times λ is 302 × 10⁻¹⁶ Ω m² along c, 372 along a and 47000 along b, with a harmonic mean of 499. A product of over 999 isn't given as a value, since it is only rough, and the k-mesh's noise can make it far too low.", "The mean plasma frequency is 0.00 eV for the majority spin and 0.37 eV for the minority spin, which add in squares. In these sums the two spins have 0.00 and 0.14 states per eV and atom. With one relaxation time, the current's spin polarisation is 100%, in favour of the minority spin.", "A plasma frequency under 0.2 eV may be mostly the k-mesh's noise.", "In this method it has few carriers, whose number rests on a slight overlap of the bands, so these figures are only rough.", "The remaining notes are on the crystal's structure and ground state.", "The magnetic order is undecided, since the lowest states are too close to rank with confidence.", "The ground state's bands, in r²SCAN+rVV10, touch or overlap only slightly, and that functional can close a real gap."]}, "run_times": {"this_property": ["r²SCAN+rVV10 single point with band energies, 21 runs (12 atoms, 288 k-points, spin-polarised): from 65 s (bands at 134 k-points) to 7.5 min (bands at 626 k-points) on 16 vCPUs (Intel Xeon), summing to 48 min.", "BoltzTraP2, band interpolation and Boltzmann transport, 5 runs (12 atoms, 10 bands): from 4 s (64 irreducible k-points) to 30 s (1,834 irreducible k-points) on 4 vCPUs (AMD EPYC), summing to 50 s.", "BoltzTraP2, band interpolation and Boltzmann transport (12 atoms, 10 bands, 5,012 irreducible k-points): 90 s on 32 vCPUs (AMD EPYC).", "Together these used 14 vCPU-hours."]}}